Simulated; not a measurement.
{"formula": "Ti2NiPdSn2", "space_group": "Pm", "property": "Mössbauer parameters", "of": {"nucleus": "119Sn"}, "method": {"name": "r²SCAN", "program": "dft", "known_error": "In our tests its isomer shifts missed 27 measured ones by 0.12 mm/s on average, and its splittings were typically a quarter off, and too large for tin(II)."}, "notes": ["The parameters are for atoms at rest. Velocities are for the γ ray of 23.87 keV. The splitting has the sign of eQVzz, for the excited level's tabulated quadrupole moment Q of −132 mb (Stone, IAEA, INDC(NDS)-0833, 2021). A site's number counts its element's sites in the structure's order.", "The isomer shift is against CaSnO₃ or SnO₂, from the density at the nucleus by a straight line that is fitted to the measured shifts of 27 sites. How well it ranks similar crystals hasn't been tested.", "Spin–orbit coupling is left out, which can move the gradients at and beside Sn. In our tests it moved some heavy elements' by next to nothing, and Bi's in Bi₂Se₃ by over half.", "Where the asymmetry is near 1, the signs and Vzz's axis say little.", "The remaining notes are on the crystal's structure and ground state.", "In an intermetallic compound, boride, carbide or silicide of a transition metal, the gap in r²SCAN can be too wide as well as too narrow."], "values": {"sites": {"Sn1": {"isomer_shift_mm_per_s": 1.5, "quadrupole_splitting_mm_per_s": -0.05, "Vzz_1e21_V_per_m2": 0.51, "asymmetry": 0.91, "Vzz_axis": "at 59° to its shortest bond (to Ni)"}, "Sn2": {"isomer_shift_mm_per_s": 1.53, "quadrupole_splitting_mm_per_s": 0.05, "Vzz_1e21_V_per_m2": -0.59, "asymmetry": 0.79, "Vzz_axis": "along a"}, "Sn3": {"isomer_shift_mm_per_s": 1.54, "quadrupole_splitting_mm_per_s": -0.11, "Vzz_1e21_V_per_m2": 1.3, "asymmetry": 0.09, "Vzz_axis": "at 89° to its shortest bond (to Ni)"}, "Sn4": {"isomer_shift_mm_per_s": 1.54, "quadrupole_splitting_mm_per_s": 0.15, "Vzz_1e21_V_per_m2": -1.8, "asymmetry": 0.49, "Vzz_axis": "along c (towards a neighbouring Ni)"}, "Sn5": {"isomer_shift_mm_per_s": 1.52, "quadrupole_splitting_mm_per_s": -0.07, "Vzz_1e21_V_per_m2": 0.89, "asymmetry": 0.08, "Vzz_axis": "along c"}, "Sn6": {"isomer_shift_mm_per_s": 1.55, "quadrupole_splitting_mm_per_s": 0.1, "Vzz_1e21_V_per_m2": -1.13, "asymmetry": 0.37, "Vzz_axis": "towards a neighbouring Ni"}, "Sn7": {"isomer_shift_mm_per_s": 1.52, "quadrupole_splitting_mm_per_s": -0.05, "Vzz_1e21_V_per_m2": 0.64, "asymmetry": 0.3, "Vzz_axis": "at 56° to its shortest bond (to Ni)"}, "Sn8": {"isomer_shift_mm_per_s": 1.53, "quadrupole_splitting_mm_per_s": -0.08, "Vzz_1e21_V_per_m2": 0.9, "asymmetry": 0.23, "Vzz_axis": "at 56° to its shortest bond (to Ni)"}}, "mean_isomer_shift_mm_per_s": 1.53}, "structure": {"cell": {"a": 7.41, "b": 4.264, "c": 14.17, "beta": 99.78}, "sites": [["Ti", "1a", 0, 0, 0], ["Ti", "1a", 0.2419, 0, 0.7488], ["Ti", "1a", 0.4896, 0, 0.489], ["Ti", "1a", 0.752, 0, 0.249], ["Ti", "1b", 0.2381, 0.5, 0.2474], ["Ti", "1b", 0.4841, 0.5, 0.9954], ["Ti", "1b", 0.7409, 0.5, 0.7454], ["Ti", "1b", 0.9909, 0.5, 0.4886], ["Ni", "1a", 0.0569, 0, 0.1856], ["Ni", "1a", 0.3018, 0, 0.9348], ["Ni", "1a", 0.8061, 0, 0.4287], ["Ni", "1b", 0.3024, 0.5, 0.4283], ["Pd", "1a", 0.5531, 0, 0.6818], ["Pd", "1b", 0.0536, 0.5, 0.6827], ["Pd", "1b", 0.5564, 0.5, 0.1845], ["Pd", "1b", 0.8056, 0.5, 0.9351], ["Sn", "1a", 0.1193, 0, 0.37], ["Sn", "1a", 0.3597, 0, 0.1199], ["Sn", "1a", 0.6077, 0, 0.8733], ["Sn", "1a", 0.8641, 0, 0.6113], ["Sn", "1b", 0.1247, 0.5, 0.874], ["Sn", "1b", 0.3623, 0.5, 0.6112], ["Sn", "1b", 0.6187, 0.5, 0.3744], ["Sn", "1b", 0.8779, 0.5, 0.1253]], "relaxed_in": "r²SCAN", "starting_structure": "a calculated one from the Open Quantum Materials Database"}, "ground_state": {"method": "r²SCAN", "program": "dft", "energy_above_hull_meV_per_atom": 12, "magnetic_order": "none"}, "notes_on_the_results": {"notes": ["By Löwdin's projections, Sn3's valence shell holds 1.42 s and 3.26 p electrons, of which the p orbital along the axis of Vzz holds 1.08 electrons, and the two across it 1.09 each on average; Sn4's valence shell holds 1.42 s and 3.24 p electrons, of which the p orbital along the axis of Vzz holds 1.10 electrons, and the two across it 1.07 each on average; Sn6's valence shell holds 1.42 s and 3.24 p electrons, of which the p orbital along the axis of Vzz holds 1.09 electrons, and the two across it 1.08 each on average. These counts move charge from anions to cations, so they compare only between sites with like neighbours, and to about 0.03 electron. In our tests an imbalance of under 0.2 electron followed the gradient poorly. In a few test crystals an s electron was worth about +3.6 mm/s of shift, and a p electron −0.4."]}, "run_times": {"this_property": ["r²SCAN single point with electric field gradients (24 atoms, 100 k-points): 59 s on 16 vCPUs (AMD EPYC).", "r²SCAN single point (24 atoms, 100 k-points): 75 s on 16 vCPUs (AMD EPYC).", "Together these used 36 vCPU-minutes."]}}